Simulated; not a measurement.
{"formula": "Ta3Ir", "space_group": "Pm-3n", "property": "orbital make-up of the electronic states", "method": {"name": "r²SCAN, with Löwdin's projections of the states", "program": "our DFT code", "known_error": "In our tests on 61 crystals, our DFT code and VASP agreed within 0.05 eV on a centre and 1 point on a share nine times in ten, but another choice of orbitals often changes a share by 10 to 60% of itself, and typically moves a centre by 0.1 eV, or by 0.3 for an early metal's d and 0.7 for a metal's p."}, "notes": ["Our DFT code projects the states on free atoms' orbitals, made orthogonal by Löwdin's method, and our own script averages over energy, so counts and shares are approximate.", "A shell's centre is the mean energy of the middle 80% of its filled states, over all its element's atoms, and its marks are the means around their 10% and 90% points. Its count includes its share of the bonds, so a formally empty shell has one too.", "Energies are from the Fermi level, and states are counted down to −12 eV, or −17 for Ta 5d. A shell may have gaps between its marks, so its centre is a mean and needn't be a level. Weight in a distant band can pull a mark far out, and the centre too.", "Densities of states are of both spins, and are converged to about 5%, except beside narrow peaks and in dips. Those at the Fermi level are averaged over about 0.1 eV, so beside a steep edge they take in its tail.", "The rest of the states lies in shells that aren't named, such as most elements' outer s, or in no orbital, as between the atoms. Most metals' empty p shells aren't projected on, so their neighbours' counts and shares take in part of that weight.", "These states are calculated without spin–orbit coupling, which would split Ir 5d and Ta 5d."], "values": {"filled_shells": {"Ta 5d": {"electrons_per_atom": 4.0, "centre_eV": -2.65, "lower_mark_eV": -5.3, "upper_mark_eV": -0.8}, "Ir 5d": {"electrons_per_atom": 7.8, "centre_eV": -3.76, "lower_mark_eV": -5.2, "upper_mark_eV": -1.7}}, "states_at_the_fermi_level_per_eV_per_atom": 0.3, "mean_states_per_eV_per_atom_in_ranges_from_the_fermi_level": {"−1.5 to 0 eV": 0.71, "−0.3 to 0 eV": 0.33, "0 to 0.3 eV": 0.41, "0 to 1.5 eV": 0.84}, "shares_at_the_fermi_level_percent": {"Ta 5d": 70, "Ir 5d": 17, "the rest": 13}, "states_at_the_fermi_level_per_eV_per_atom_of_its_element": {"Ta 5d": 0.28, "Ir 5d": 0.2}}, "structure": {"cell": {"a": 5.14}, "sites": [["Ta", "6c", 0.25, 0, 0.5], ["Ir", "2a", 0, 0, 0]], "relaxed_in": "r²SCAN", "starting_structure": "a calculated one from the Alexandria database"}, "ground_state": {"method": "r²SCAN", "program": "our DFT code", "energy_above_hull_meV_per_atom": 0, "magnetic_order": "none"}, "notes_on_the_results": {"notes": ["Within 1.5 eV of the Fermi level the density of states, per eV and atom and averaged over about 0.1 eV, is highest (1.27) at +0.50 eV. It stays above half of that from +0.28 to +1.48 eV. Within 1.5 eV of the Fermi level it is lowest (0.30) at the Fermi level."]}, "run_times": {"this_property": ["Our DFT code, r²SCAN single point with density of states (8 atoms, 7×7×7 k-mesh, 13×13×13 k-mesh for the density of states): 14 s on 4 vCPUs (AMD EPYC)."]}}